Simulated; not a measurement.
{"formula": "Na3PS4", "space_group": "I-43m", "property": "spin–orbit splittings at the band edges", "method": {"name": "r²SCAN with spin–orbit coupling", "program": "dft", "known_error": "In our tests on 11 semiconductors with no atom heavier than tellurium, r²SCAN's split-off energies were typically 5% under the measured ones (in Carrier and Wei, arXiv:cond-mat/0403409), while its gaps are usually too narrow, and its spin splittings have had only one test against measurement (Sakano et al., arXiv:1205.3005)."}, "notes": ["The bands, and so the gap, were made self-consistent with spin–orbit coupling, with no atom moved.", "The remaining notes are on the crystal's structure and ground state.", "The gap in r²SCAN is typically 20 to 30% too narrow, by our tests."], "values": {"r²SCAN_gap_without_the_coupling_eV": 2.69, "r²SCAN_gap_with_the_coupling_eV": 2.68, "valence_top_at": "H", "conduction_bottom_at": "H", "valence_split_off_energy_eV": 0.046, "valence_spin_splitting_meV": 0, "conduction_spin_splitting_meV": 0, "conduction_spin_splitting_coefficient_α_eV_Å": "under 0.05"}, "measured": ["Measured on Na3PS4 (P-421c): band gap 4.05 eV (powder, UV-vis diffuse reflectance)."], "structure": {"cell": {"a": 6.977}, "sites": [["Na", "6b", 0, 0.5, 0.5], ["P", "2a", 0, 0, 0], ["S", "8c", 0.1705, 0.1705, 0.1705]], "relaxed_in": "r²SCAN", "starting_structure": "a calculated one from the Open Quantum Materials Database"}, "ground_state": {"method": "r²SCAN", "program": "dft", "energy_above_hull_meV_per_atom": 6, "magnetic_order": "none"}, "notes_on_the_results": {"notes": ["Without the coupling, the valence edge at H is a threefold level. With it, the edge there is fourfold, counting spins, and a twofold level lies 46 meV lower, which is the split-off energy.", "Without the coupling, the conduction edge isn't a threefold level that lies clear of the other bands, so it gets no split-off energy.", "Spins at the valence edge: the band's two branches lie within 1 meV of each other. At H the level is fourfold, or nearly, so no one linear coefficient describes it.", "Spins at the conduction edge: the band's two branches lie within 1 meV of each other. Near H they have no splitting that is linear in k, or one with a coefficient under 0.05 eV Å.", "The remaining notes are on the crystal's structure and ground state.", "The crystal lies 6 meV per atom above another structure of this formula, a measured one (COD 7229732) in space group P-42_1c."]}, "run_times": {"this_property": ["r²SCAN+SOC single point with band energies (8 atoms, 4×4×4 k-mesh, with a search for the band edges over many further k-points): 9 s on 16 vCPUs (AMD EPYC)."]}}